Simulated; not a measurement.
{"formula": "Ba2N2Te", "space_group": "C2/m", "property": "magnetic ground state among collinear orders", "method": {"name": "r²SCAN+rVV10", "program": "dft", "known_error": "On insulators without a U in our tests, it told rightly whether a magnet has a net moment or is an antiferromagnet in 124 of 135, missed measured ordered moments by 0.4 μB on average, and gave an order to 9 of 22 that really have none. Its competing phases and elements may have used any of our builds. Put on one zero, their energies agreed within 0.13 meV per atom in nine of ten, but about one magnetic run in fifty ended in another state."}, "notes": ["The moments are spins alone, and a site's is that within a sphere whose radius is about 0.4 of its atom's shortest bond.", "The values with spin–orbit coupling rest on a further run, with no atom moved and the spins started along c. All the others leave it out."], "caution": "Some of these results are doubtful; see the notes after them.", "structure": {"cell": {"a": 8.045, "b": 4.528, "c": 8.226, "beta": 112.98}, "sites": [["Ba", "4i", 0.2207, 0, 0.7149], ["N", "4i", 0.4464, 0, 0.537], ["Te", "2a", 0, 0, 0]], "relaxed_in": "r²SCAN+rVV10", "starting_structure": "a calculated one from the Alexandria database"}, "values": {"magnetic_order": "antiferromagnetic", "kind_of_order_is_decided_in_this_method": true, "net_moment_μB_per_formula_unit": 0.0, "site_moments_μB": {"N": [0.23, -0.23]}, "with_spin_orbit": {"sizes_of_spin_moments_μB": {"N": 0.23}}, "without_it_on_the_same_k_points": {"sizes_of_spin_moments_μB": {"N": 0.23}}, "list_of_orders": [{"order": "the ground state's order (spins opposed in all of the N–N pairs at 3.72 Å and all at 7.34 Å)", "energy_meV_per_magnetic_atom": -67}, {"order": "spins opposed in all of the N–N pairs at 3.72 Å and none at 7.34 Å", "energy_meV_per_magnetic_atom": -67}, {"order": "weak moments", "energy_meV_per_magnetic_atom": -17.5}, {"order": "parallel spins (no moment on N)", "energy_meV_per_magnetic_atom": 0}]}, "ground_state": {"method": "r²SCAN+rVV10", "program": "dft", "energy_above_hull_meV_per_atom": 60}, "notes_on_the_results": {"notes": ["By their coarse meshes of k-points, the list's energies can be several meV off.", "Spins are parallel out to 1.24 Å, and opposed in all of the N–N pairs at 3.74 Å and in none at 4.53 Å.", "This is the lowest state found from seven collinear starts. The list's distances and energies, per N, are from rougher runs with fewer k-points, on the structure relaxed from parallel spins. With the two compared states relaxed and with the full k-points, this state lies 72 meV per N below parallel spins. The list leaves out the state without moments, which lies at +14.7. In the list, the states at −17.5 and 0 are metals.", "In r²SCAN+rVV10, a gap as narrow as this crystal's is often half the real one, or less."]}}